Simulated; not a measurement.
{"formula": "Rh2ZrAl", "space_group": "P4/mmm", "property": "relaxed structure and formation energy", "method": {"name": "r²SCAN", "program": "dft", "known_error": "On alloys and other crystals with few anions or none in our tests, it missed measured formation enthalpies by 0.05 eV per atom and volumes by 1.5% on average. Its competing phases and elements may have used any of our builds. Put on one zero, their energies agreed within 0.13 meV per atom in nine of ten, but about one magnetic run in fifty ended in another state."}, "notes": ["A learned potential took the relaxation's first steps, and DFT finished it. No distortion of lower symmetry was looked for, except any that an order of spins or orbitals brings, so the crystal may be unstable against one.", "The hull is built from a list of measured and predicted phases of these elements, in the same method. Most of those were relaxed by a learned potential and then loosely by DFT, which in a few left the potential's cell as it was.", "In our tests the cohesive energies of 22 transition metals missed by 0.4 eV per atom on average, and a compound carries its elements' errors in proportion.", "The states at the Fermi level are averaged over about 0.1 eV.", "The formation energy is relative to fcc Rh, ω-Zr (lower in r²SCAN than its usual form) and fcc Al."], "values": {"formation_energy_eV_per_atom": -0.957, "energy_above_hull_meV_per_atom": 87, "cohesive_energy_eV_per_atom": 6.0, "band_gap_eV": 0.0, "states_at_fermi_level_per_eV_per_atom": 0.51, "unenhanced_sommerfeld_coefficient_mJ_per_K2_per_mol_of_atoms": 1.19, "density_g_per_cm3": 8.75, "volume_Å3_per_atom": 15.37, "magnetic_order": "none", "dimensions_of_bonding": 3, "is_polar": false, "nearest_neighbours_Å": {"Rh–Al": 2.6, "Rh–Zr": 2.85}, "neighbours": {"Rh": "4 Al at 2.60 Å, 4 Zr at 2.85 Å and 5 Rh (1 at 2.99 and 4 at 3.02 Å)", "Zr": "8 Rh at 2.85 Å and 4 Zr at 3.02 Å", "Al": "8 Rh at 2.60 Å and 4 Al at 3.02 Å"}, "shortest_distances_of_other_pairs_Å": {"Zr–Al": 3.38}, "lowest_mixture_of_other_formulas": [{"formula": "RhAl", "space_group": "Pm-3m", "share_of_atoms": 0.5, "formation_energy_eV_per_atom": -1.167, "structure_is_from": "the Materials Project"}, {"formula": "ZrRh", "space_group": "Pnma", "share_of_atoms": 0.5, "formation_energy_eV_per_atom": -0.871, "structure_is_from": "the Materials Project"}], "energy_above_that_mixture_meV_per_atom": 62}, "structure": {"cell": {"a": 3.016, "c": 6.76}, "sites": [["Rh", "2g", 0, 0, 0.279], ["Zr", "1c", 0.5, 0.5, 0], ["Al", "1d", 0.5, 0.5, 0.5]], "relaxed_in": "r²SCAN", "before_relaxation": {"source": "a calculated one from the Open Quantum Materials Database", "space_group": "P4/mmm", "cell": {"a": 3.046, "c": 6.784}, "sites": [["Rh", "2g", 0, 0, 0.2782], ["Zr", "1c", 0.5, 0.5, 0], ["Al", "1d", 0.5, 0.5, 0.5]]}}, "notes_on_the_results": {"notes": ["The crystal lies 87 meV per atom above another structure of this formula, one from OQMD in space group I4/mmm. That structure has a formation energy of −1.044 eV per atom and 15.6 Å³ per atom, and is listed with 4 atoms in its primitive cell. On its own mesh of k-points, that structure's gap is zero in r²SCAN.", "No lower state came from starting with parallel or opposed spins."]}, "run_times": {"relaxation_and_ground_state": ["The learned potential PET-MAD, first guess at the structure, which DFT may not use (4 atoms): 22 s on 4 vCPUs (Intel Xeon).", "r²SCAN single point, 9 runs: from 7 s (4 atoms, 512 k-points, spin-polarised, light settings) to 19 s (8 atoms, 256 k-points, spin-polarised, light settings) on 4 vCPUs (Intel Xeon), summing to 94 s.", "r²SCAN relaxation (4 atoms, 576 k-points, 6 steps): 12 s on 4 vCPUs (Intel Xeon).", "r²SCAN relaxation (4 atoms, 3,388 k-points, 5 steps): 12 s on 16 vCPUs (Intel Xeon).", "r²SCAN single point with band energies (4 atoms, 648 k-points, bands at 325 k-points): 10 s on 4 vCPUs (Intel Xeon).", "Together these used 12 vCPU-minutes."]}}